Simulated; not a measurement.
{"material": "Si₀.₂₁₈₇₅Ge₀.₇₈₁₂₅/Si on Ge(001)", "family": "junctions of silicon, germanium and tin", "design": {"substrate": "Ge", "face": "001", "first": "Si0.21875Ge0.78125", "second": "Si"}, "junction": "Si₀.₂₁₈₇₅Ge₀.₇₈₁₂₅/Si on Ge(001)", "substrate": "Ge", "face": "001", "method": "VASP. Each layer is strained to the substrate's lattice and relaxed in r²SCAN+rVV10. Its band edges are HSE06's, plus the shift that spin–orbit coupling gives the valence edge in r²SCAN. A superlattice of the two, relaxed in r²SCAN, lines them up. An alloy's conduction edge is the centre of its lowest unfolded valley. Its valence edge comes from the centre of its cell's three top levels, split again by the standard three-band formula, with its parents' calculated splitting under this strain and the cell's own strength of spin–orbit coupling.", "check_against_measurements": {"summary": "Against 19 measured junctions on (001), the barrier for holes missed by 0.10 eV on average, which passed narrowly. Most were measured by only one laboratory each, 17 have pure silicon as one side, and only three differ in tin, by up to 10%. The four barriers for electrons all join silicon to alloys with at most 35% germanium, so those in germanium-rich or tin alloys are unchecked, as are junctions of germanium with its tin alloys, the (110) face and the gaps.", "properties": {"barrier for holes": {"bar": "met", "least_change_taken_as_resolved": "0.2 eV"}, "barrier for electrons": {"bar": "missed, with only four measured junctions against the six needed, though those were 0.05 eV off on average", "least_change_taken_as_resolved": "0.2 eV"}}}, "limits": "The atoms are at rest and the interfaces abrupt. Each layer is taken as coherent and uniform, whether or not it could be grown so. This method's gaps are mostly too small, by up to about 0.3 eV in cubic III–V compounds, 0.5 in cubic II–VI ones and 0.9 in ZnO, so it can close a narrow gap that is really open. Against the centre of the top levels in cells of 256 atoms, in r²SCAN without spin–orbit coupling, an alloy's valence edge was mostly within 0.04 eV, but up to 0.12 too low in alloys of very unlike anions, whose highest, partly localised level lay up to 0.18 above it. The small cell also mixes the valleys, so the conduction edge can lie 0.3 eV above the cell's lowest level, and is then uncertain by about 0.1.", "definition": "A barrier is the step in energy that a carrier meets in passing from the first layer into the second, as the mean of the superlattice's two interfaces. For electrons it is the second layer's conduction edge less the first's, and for holes the first layer's valence edge less the second's.", "barriers_eV": {"HSE06": {"electrons": -0.735, "holes": 0.34}, "HSE06 with spin–orbit coupling": {"electrons": -0.735, "holes": 0.39}}, "alignment_as_calculated": "of type II, with electrons in the second layer and holes in the first, whose edges lie 0.08 eV apart (within the method's error of touching)", "first_layer": {"material": "Si0.21875Ge0.78125", "cell": "one special quasirandom structure of 32 atoms", "unstrained_a_by_Vegards_law_A": 5.602, "mean_strain_in_plane_percent": 0.86, "strain_along_growth_axis_percent": -0.77, "mean_tensile_stress_in_plane_GPa": 1.4, "mean_bond_lengths_A": {"Ge–Ge": 2.451, "Si–Ge": 2.41, "Si–Si": 2.38}, "band_gap_eV": {"HSE06": 0.864, "HSE06 with spin–orbit coupling": 0.813}, "HSE06_valleys_above_conduction_edge_eV": {"Δ": [0.16, 0.16, 0.0], "L": [0.11, 0.1, 0.1, 0.08], "X": [0.28, 0.3, 0.12], "Γ": [0.53]}, "splitting_of_top_two_valence_bands_from_its_parents_under_this_strain_eV": 0.085, "small_cells_own_highest_level_above_the_valence_edge_eV": 0.002, "structure_before_relaxing": {"cell_A": [[7.99, 0.0, 0.0], [0.0, 7.99, 0.0], [0.0, 0.0, 11.114]], "symbols": ["Ge", "Si", "Ge", "Si", "Ge", "Si", "Ge", "Si", "Ge", "Ge", "Si", "Ge", "Ge", "Ge", "Ge", "Ge", "Si", "Si", "Ge", "Ge", "Ge", "Ge", "Ge", "Ge", "Ge", "Ge", "Ge", "Ge", "Ge", "Ge", "Ge", "Ge"], "positions_A": [[0.0, 0.0, 0.695], [1.998, 0.0, 2.084], [1.998, 1.998, 3.473], [0.0, 1.998, 4.863], [0.0, 0.0, 6.252], [1.998, 0.0, 7.641], [1.998, 1.998, 9.031], [0.0, 1.998, 10.42], [0.0, 3.995, 0.695], [1.998, 3.995, 2.084], [1.998, 5.993, 3.473], [0.0, 5.993, 4.863], [0.0, 3.995, 6.252], [1.998, 3.995, 7.641], [1.998, 5.993, 9.031], [0.0, 5.993, 10.42], [3.995, 0.0, 0.695], [5.993, 0.0, 2.084], [5.993, 1.998, 3.473], [3.995, 1.998, 4.863], [3.995, 0.0, 6.252], [5.993, 0.0, 7.641], [5.993, 1.998, 9.031], [3.995, 1.998, 10.42], [3.995, 3.995, 0.695], [5.993, 3.995, 2.084], [5.993, 5.993, 3.473], [3.995, 5.993, 4.863], [3.995, 3.995, 6.252], [5.993, 3.995, 7.641], [5.993, 5.993, 9.031], [3.995, 5.993, 10.42]]}, "structure_after_relaxing": {"cell_A": [[7.99, 0.0, 0.0], [0.0, 7.99, 0.0], [0.0, 0.0, 11.118]], "symbols": ["Ge", "Si", "Ge", "Si", "Ge", "Si", "Ge", "Si", "Ge", "Ge", "Si", "Ge", "Ge", "Ge", "Ge", "Ge", "Si", "Si", "Ge", "Ge", "Ge", "Ge", "Ge", "Ge", "Ge", "Ge", "Ge", "Ge", "Ge", "Ge", "Ge", "Ge"], "positions_A": [[0.004, 0.022, 0.723], [2.015, -0.017, 2.085], [1.975, 1.966, 3.469], [0.005, 1.981, 4.851], [0.032, 0.024, 6.248], [1.989, 0.009, 7.644], [1.974, 1.962, 9.047], [0.008, 1.984, 10.436], [0.01, 3.972, 0.671], [1.989, 4.015, 2.107], [1.997, 6.024, 3.442], [0.03, 6.011, 4.829], [0.005, 3.972, 6.211], [1.993, 3.986, 7.649], [1.997, 6.027, 9.016], [0.004, 6.005, 10.428], [3.992, 0.001, 0.75], [5.975, 0.007, 2.064], [6.016, 1.96, 3.475], [3.991, 1.986, 4.859], [3.964, 0.002, 6.278], [6.002, 0.005, 7.638], [6.016, 1.989, 9.069], [3.986, 1.959, 10.459], [3.986, 3.994, 0.701], [6.002, 3.986, 2.084], [5.993, 6.027, 3.445], [3.964, 6.007, 4.836], [3.99, 3.995, 6.241], [5.997, 3.99, 7.643], [5.993, 6.001, 9.039], [3.991, 6.031, 10.451]]}}, "second_layer": {"material": "Si", "cell": "four atoms", "unstrained_a_by_Vegards_law_A": 5.432, "mean_strain_in_plane_percent": 4.01, "strain_along_growth_axis_percent": -3.08, "mean_tensile_stress_in_plane_GPa": 6.6, "mean_bond_lengths_A": {"Si–Si": 2.392}, "band_gap_eV": {"HSE06": 0.469, "HSE06 with spin–orbit coupling": 0.469}, "HSE06_valleys_above_conduction_edge_eV": {"Δ": [0.65, 0.65, -0.0], "X": [0.78, 0.78, 0.22], "L": [1.11, 1.11, 1.11, 1.11], "Γ": [2.34]}, "r2SCAN_splitting_of_top_two_valence_bands_eV": 0.465, "structure_before_relaxing": {"cell_A": [[3.995, 0.0, 0.0], [0.0, 3.995, 0.0], [0.0, 0.0, 5.235]], "symbols": ["Si", "Si", "Si", "Si"], "positions_A": [[0.0, 0.0, 0.654], [1.998, 0.0, 1.963], [1.998, 1.998, 3.272], [0.0, 1.998, 4.58]]}, "structure_after_relaxing": {"cell_A": [[3.995, 0.0, 0.0], [0.0, 3.995, 0.0], [0.0, 0.0, 5.265]], "symbols": ["Si", "Si", "Si", "Si"], "positions_A": [[-0.0, 0.0, 0.658], [1.998, -0.0, 1.974], [1.998, 1.998, 3.29], [0.0, 1.998, 4.607]]}}, "superlattice_before_relaxing": {"cell_A": [[7.99, 0.0, 0.0], [0.0, 7.99, 0.0], [0.0, 0.0, 32.471]], "symbols": ["Ge", "Si", "Ge", "Si", "Ge", "Si", "Ge", "Si", "Ge", "Ge", "Si", "Ge", "Ge", "Ge", "Ge", "Ge", "Si", "Si", "Ge", "Ge", "Ge", "Ge", "Ge", "Ge", "Ge", "Ge", "Ge", "Ge", "Ge", "Ge", "Ge", "Ge", "Ge", "Si", "Ge", "Si", "Ge", "Ge", "Si", "Ge", "Si", "Si", "Ge", "Ge", "Ge", "Ge", "Ge", "Ge", "Si", "Si", "Si", "Si", "Si", "Si", "Si", "Si", "Si", "Si", "Si", "Si", "Si", "Si", "Si", "Si", "Si", "Si", "Si", "Si", "Si", "Si", "Si", "Si", "Si", "Si", "Si", "Si", "Si", "Si", "Si", "Si", "Si", "Si", "Si", "Si", "Si", "Si", "Si", "Si", "Si", "Si", "Si", "Si", "Si", "Si", "Si", "Si"], "positions_A": [[0.004, 0.022, 0.723], [2.015, 7.973, 2.085], [1.975, 1.966, 3.469], [0.005, 1.981, 4.851], [0.032, 0.024, 6.248], [1.989, 0.009, 7.644], [1.974, 1.962, 9.047], [0.008, 1.984, 10.436], [0.01, 3.972, 0.671], [1.989, 4.015, 2.107], [1.997, 6.024, 3.442], [0.03, 6.011, 4.829], [0.005, 3.972, 6.211], [1.993, 3.986, 7.649], [1.997, 6.027, 9.016], [0.004, 6.005, 10.428], [3.992, 0.001, 0.75], [5.975, 0.007, 2.064], [6.016, 1.96, 3.475], [3.991, 1.986, 4.859], [3.964, 0.002, 6.278], [6.002, 0.005, 7.638], [6.016, 1.989, 9.069], [3.986, 1.959, 10.459], [3.986, 3.994, 0.701], [6.002, 3.986, 2.084], [5.993, 6.027, 3.445], [3.964, 6.007, 4.836], [3.99, 3.995, 6.241], [5.997, 3.99, 7.643], [5.993, 6.001, 9.039], [3.991, 6.031, 10.451], [0.004, 0.022, 11.841], [2.015, 7.973, 13.203], [1.975, 1.966, 14.586], [0.005, 1.981, 15.969], [0.01, 3.972, 11.789], [1.989, 4.015, 13.225], [1.997, 6.024, 14.56], [0.03, 6.011, 15.947], [3.992, 0.001, 11.868], [5.975, 0.007, 13.182], [6.016, 1.96, 14.593], [3.991, 1.986, 15.977], [3.986, 3.994, 11.819], [6.002, 3.986, 13.202], [5.993, 6.027, 14.563], [3.964, 6.007, 15.954], [7.99, 7.99, 17.335], [1.998, 7.99, 18.651], [1.998, 1.998, 19.967], [7.99, 1.998, 21.283], [7.99, 7.99, 22.6], [1.998, 7.99, 23.916], [1.998, 1.998, 25.232], [7.99, 1.998, 26.548], [7.99, 7.99, 27.864], [1.998, 7.99, 29.18], [1.998, 1.998, 30.497], [7.99, 1.998, 31.813], [7.99, 3.995, 17.335], [1.998, 3.995, 18.651], [1.998, 5.993, 19.967], [7.99, 5.993, 21.283], [7.99, 3.995, 22.6], [1.998, 3.995, 23.916], [1.998, 5.993, 25.232], [7.99, 5.993, 26.548], [7.99, 3.995, 27.864], [1.998, 3.995, 29.18], [1.998, 5.993, 30.497], [7.99, 5.993, 31.813], [3.995, 7.99, 17.335], [5.993, 7.99, 18.651], [5.993, 1.998, 19.967], [3.995, 1.998, 21.283], [3.995, 7.99, 22.6], [5.993, 7.99, 23.916], [5.993, 1.998, 25.232], [3.995, 1.998, 26.548], [3.995, 7.99, 27.864], [5.993, 7.99, 29.18], [5.993, 1.998, 30.497], [3.995, 1.998, 31.813], [3.995, 3.995, 17.335], [5.993, 3.995, 18.651], [5.993, 5.993, 19.967], [3.995, 5.993, 21.283], [3.995, 3.995, 22.6], [5.993, 3.995, 23.916], [5.993, 5.993, 25.232], [3.995, 5.993, 26.548], [3.995, 3.995, 27.864], [5.993, 3.995, 29.18], [5.993, 5.993, 30.497], [3.995, 5.993, 31.813]]}, "superlattice_after_relaxing": {"cell_A": [[7.99, 0.0, 0.0], [0.0, 7.99, 0.0], [0.0, 0.0, 32.471]], "symbols": ["Ge", "Si", "Ge", "Si", "Ge", "Si", "Ge", "Si", "Ge", "Ge", "Si", "Ge", "Ge", "Ge", "Ge", "Ge", "Si", "Si", "Ge", "Ge", "Ge", "Ge", "Ge", "Ge", "Ge", "Ge", "Ge", "Ge", "Ge", "Ge", "Ge", "Ge", "Ge", "Si", "Ge", "Si", "Ge", "Ge", "Si", "Ge", "Si", "Si", "Ge", "Ge", "Ge", "Ge", "Ge", "Ge", "Si", "Si", "Si", "Si", "Si", "Si", "Si", "Si", "Si", "Si", "Si", "Si", "Si", "Si", "Si", "Si", "Si", "Si", "Si", "Si", "Si", "Si", "Si", "Si", "Si", "Si", "Si", "Si", "Si", "Si", "Si", "Si", "Si", "Si", "Si", "Si", "Si", "Si", "Si", "Si", "Si", "Si", "Si", "Si", "Si", "Si", "Si", "Si"], "positions_A": [[0.004, -0.007, 0.706], [2.019, 7.967, 2.068], [1.973, 1.966, 3.449], [0.006, 1.981, 4.839], [0.033, 0.025, 6.241], [1.988, 0.01, 7.643], [1.972, 1.961, 9.05], [0.009, 1.983, 10.443], [0.003, 4.0, 0.66], [1.994, 4.02, 2.088], [2.003, 6.024, 3.431], [0.032, 6.011, 4.817], [0.005, 3.972, 6.204], [1.992, 3.985, 7.648], [1.996, 6.028, 9.017], [0.005, 6.007, 10.436], [3.991, 0.0, 0.717], [5.972, 0.002, 2.047], [6.018, 1.958, 3.459], [3.989, 1.985, 4.845], [3.963, 0.005, 6.275], [6.002, 0.006, 7.638], [6.016, 1.988, 9.075], [3.984, 1.958, 10.467], [3.993, 3.993, 0.673], [5.997, 3.991, 2.077], [5.987, 6.03, 3.439], [3.963, 6.008, 4.835], [3.99, 3.993, 6.237], [5.998, 3.989, 7.642], [5.993, 6.001, 9.043], [3.989, 6.033, 10.459], [0.004, 0.025, 11.854], [2.016, 7.974, 13.22], [1.976, 1.964, 14.612], [0.0, 1.983, 15.996], [0.013, 3.97, 11.799], [1.988, 4.014, 13.245], [1.995, 6.027, 14.578], [0.027, 6.01, 15.971], [3.991, 0.001, 11.881], [5.974, 0.008, 13.197], [6.015, 1.965, 14.607], [3.995, 1.99, 16.009], [3.983, 3.995, 11.83], [6.002, 3.985, 13.208], [5.995, 6.024, 14.572], [3.968, 6.003, 15.971], [7.994, 8.013, 17.34], [1.994, 7.994, 18.662], [1.998, 2.001, 19.972], [7.988, 2.0, 21.283], [7.99, 7.991, 22.598], [1.998, 7.99, 23.914], [1.998, 1.999, 25.23], [7.991, 2.001, 26.549], [7.99, 7.99, 27.858], [1.999, 7.99, 29.168], [2.002, 1.986, 30.494], [7.996, 1.986, 31.799], [7.995, 3.975, 17.309], [1.992, 3.992, 18.644], [1.991, 5.99, 19.965], [7.99, 5.991, 21.287], [7.99, 3.994, 22.601], [1.998, 3.995, 23.914], [1.997, 5.991, 25.231], [7.99, 5.989, 26.55], [7.99, 3.995, 27.876], [2.005, 3.995, 29.189], [2.005, 6.003, 30.495], [7.99, 6.003, 31.788], [3.991, 7.985, 17.36], [5.996, 7.988, 18.654], [5.993, 2.002, 19.961], [3.997, 2.001, 21.282], [3.996, 7.989, 22.595], [5.993, 7.99, 23.915], [5.993, 1.999, 25.231], [3.995, 1.999, 26.544], [3.996, 7.991, 27.855], [5.991, 7.992, 29.171], [5.988, 1.986, 30.503], [3.99, 1.962, 31.823], [3.991, 4.003, 17.339], [5.998, 3.998, 18.635], [6.0, 5.989, 19.964], [3.996, 5.99, 21.276], [3.996, 3.997, 22.598], [5.993, 3.996, 23.915], [5.994, 5.991, 25.232], [3.996, 5.991, 26.546], [3.996, 3.994, 27.865], [5.986, 3.993, 29.192], [5.986, 6.004, 30.494], [3.996, 6.027, 31.823]]}, "run_times": ["r²SCAN+rVV10 relaxation of a strained layer in VASP, 2 runs (4 to 32 atoms): 81 to 1,941 s each on 16 vCPUs (AMD EPYC).", "r²SCAN and HSE06 levels of a strained layer in VASP, 2 runs (4 to 32 atoms): 28 to 2,188 s each on 16 vCPUs (AMD EPYC, Intel Xeon).", "r²SCAN levels of a strained layer, without and with spin–orbit coupling, in VASP, 2 runs (4 to 32 atoms): 25 to 954 s each on 16 vCPUs (AMD EPYC).", "r²SCAN relaxation of the superlattice in VASP (96 atoms): 827 s on 60 vCPUs (AMD EPYC)."]}